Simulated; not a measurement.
{"formula": "CrNbF6", "space_group": "I4/mmm", "property": "magnetic ground state among collinear orders", "method": {"name": "r²SCAN+U (U = 1 eV on Cr)", "program": "dft", "known_error": "On oxides and halides with a U in our tests, it told rightly whether a magnet has a net moment or is an antiferromagnet in 158 of 184, missed measured ordered moments by 0.3 μB on average, and gave an order to 10 of 11 that really have none."}, "notes": ["The moments are spins alone, and a site's is that within a sphere whose radius is about 0.4 of its atom's shortest bond. That holds only a third to three quarters of a 4d or 5d ion's spin.", "A real form can lie above another if it is made at high pressure or temperature. DFT can also misrank two forms, as r²SCAN puts rutile above anatase, and hcp Co above bcc."], "caution": "Some of these results are doubtful; see the notes after them.", "values": {"magnetic_order": "antiferromagnetic", "kind_of_order_is_decided_in_this_method": true, "net_moment_μB_per_formula_unit": 0.0, "site_moments_μB": {"Cr": [3.11, -3.11], "Nb": [0.46, -0.46]}, "list_of_orders": [{"order": "the ground state's order (spins opposed in all of the Cr–Nb pairs at 4.01 Å and none at 4.29 Å)", "energy_meV_per_magnetic_atom": -24}, {"order": "Cr opposed to Nb (spins opposed in all of the Cr–Nb pairs at 4.01 Å and all at 4.29 Å)", "energy_meV_per_magnetic_atom": -19.4}, {"order": "spins opposed in half of the Cr–Nb pairs at 4.01 Å and none at 4.29 Å", "energy_meV_per_magnetic_atom": -12.3}, {"order": "spins opposed in half of the Cr–Nb pairs at 4.01 Å and half at 4.29 Å", "energy_meV_per_magnetic_atom": -10.8}, {"order": "parallel spins", "energy_meV_per_magnetic_atom": 0}]}, "structure": {"cell": {"a": 5.659, "c": 8.59}, "sites": [["Cr", "2a", 0, 0, 0], ["Nb", "2b", 0, 0, 0.5], ["F", "4e", 0, 0, 0.2774], ["F", "8h", 0.2474, 0.2474, 0]], "relaxed_in": "r²SCAN+U (U = 1 eV on Cr)", "starting_structure": "a calculated one from the Materials Project"}, "ground_state": {"method": "r²SCAN+U", "program": "dft", "energy_above_hull_meV_per_atom": 41}, "notes_on_the_results": {"notes": ["By their coarse meshes of k-points, the list's energies can be several meV off.", "Another structure of this formula, one built by analogy with a form of NbVF₆, in space group P-1, lies 9 meV per atom below the crystal.", "Spins are opposed in all of the Cr–Nb pairs at 4.00 Å and in none at 4.29 Å. The spins form alternating (100) layers, 2.8 Å apart. The pairs that F bridges at over 140° are Cr–F–Nb at 4.00 Å (180°), all opposed; and Cr–F–Nb at 4.29 Å (180°), all parallel.", "This is the lowest state found from seven collinear starts. The list's distances and energies, per Cr or Nb atom, are from rougher runs with fewer k-points, on the structure relaxed from parallel spins. With the two compared states relaxed and with the full k-points, this state lies 25 meV per Cr or Nb atom below parallel spins. The list leaves out further states, from −7.9 up.", "The electrons with a U may settle in several states, and this is the lowest that a search found in this cell.", "The crystal has moments on Nb, which has no U, and in our tests on such compounds the gap in r²SCAN+U was typically a third of HSE06's."]}}